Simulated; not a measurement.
{"formula": "Mg2CdSeS2", "space_group": "Cmc2_1", "property": "relaxed structure and formation energy", "method": {"name": "r²SCAN+rVV10", "program": "dft", "known_error": "On compounds with a large volume per atom in our tests, it missed measured formation enthalpies by 0.06 eV per atom and volumes by 1.7% on average. Its competing phases and elements may have used any of our builds. Put on one zero, their energies agreed within 0.13 meV per atom in nine of ten, but about one magnetic run in fifty ended in another state."}, "notes": ["A learned potential took the relaxation's first steps, and DFT finished it. No distortion of lower symmetry was looked for, except any that an order of spins or orbitals brings, so the crystal may be unstable against one.", "The hull is built from a list of measured and predicted phases of these elements, in the same method. Most of those were relaxed by a learned potential and then loosely by DFT, which in a few left the potential's cell as it was.", "Our list of phases has no other structure of this formula, so none was compared.", "The gap in r²SCAN+rVV10 is typically 20 to 30% too narrow, by our tests."], "values": {"formation_energy_eV_per_atom": -1.316, "energy_above_hull_meV_per_atom": 59, "cohesive_energy_eV_per_atom": 3.62, "band_gap_eV": 2.93, "gap_is_direct": true, "least_direct_gap_eV": 2.93, "density_g_per_cm3": 3.45, "volume_Å3_per_atom": 24.37, "magnetic_order": "none", "dimensions_of_bonding": 3, "is_polar": true, "nearest_neighbours_Å": {"Mg–S": 2.44, "Cd–S": 2.55, "Mg–Se": 2.56}, "neighbours": {"Mg": "3 S (2 at 2.44 and 1 at 2.45 Å) and 1 Se at 2.56 Å [MgS₃Se tetrahedron]", "Cd": "2 S at 2.55 Å and 2 Se at 2.64 and 2.65 Å [CdS₂Se₂ tetrahedron, angles 105 to 115°]", "Se": "2 Mg at 2.56 Å and 2 Cd at 2.64 and 2.65 Å", "S": "3 Mg (2 at 2.44 and 1 at 2.45 Å) and 1 Cd at 2.55 Å"}, "lowest_mixture_of_other_formulas": [{"formula": "MgS", "space_group": "Fm-3m", "share_of_atoms": 0.667, "formation_energy_eV_per_atom": -1.699, "structure_is_from": "the Materials Project"}, {"formula": "CdSe", "space_group": "P6_3mc", "share_of_atoms": 0.333, "formation_energy_eV_per_atom": -0.726, "structure_is_from": "the Materials Project"}], "energy_above_that_mixture_meV_per_atom": 59}, "structure": {"cell": {"a": 12.379, "b": 7.112, "c": 6.644}, "sites": [["Mg", "8b", 0.1739, 0.1601, 0], ["Cd", "4a", 0, 0.3201, 0.4829], ["Se", "4a", 0, 0.3205, 0.8823], ["S", "8b", 0.1735, 0.1604, 0.3684]], "relaxed_in": "r²SCAN+rVV10", "before_relaxation": {"source": "a calculated one from the Alexandria database", "space_group": "Cmc2_1", "cell": {"a": 12.497, "b": 7.192, "c": 6.724}, "sites": [["Mg", "8b", 0.1739, 0.1589, 0], ["Cd", "4a", 0, 0.3206, 0.4832], ["Se", "4a", 0, 0.3198, 0.8818], ["S", "8b", 0.1739, 0.1606, 0.3676]]}}, "notes_on_the_results": {"notes": ["Through its 1 Se and 3 S, Mg shares corners with 7 Mg (Mg–S/Se–Mg 111 to 115°) and 5 Cd. Through its 2 Se and 2 S, Cd shares corners with 10 Mg and 2 Cd (Cd–Se–Cd 105°).", "The formation energy is relative to hcp Mg, hcp Cd, trigonal Se and orthorhombic S₈.", "No moments survive from a start with parallel spins.", "The band gap is direct, at Γ."]}, "run_times": {"relaxation_and_ground_state": ["The learned potential PET-MAD, first guess at the structure, which DFT may not use (12 atoms): 20 s on 4 vCPUs (AMD EPYC).", "r²SCAN+rVV10 single point, 2 runs (12 atoms): 15 s (36 k-points, spin-polarised) and 17 s (128 k-points) on 4 vCPUs (AMD EPYC).", "r²SCAN+rVV10 relaxation (12 atoms, 36 k-points, 5 steps): 20 s on 4 vCPUs (AMD EPYC).", "r²SCAN+rVV10 single point with band energies (12 atoms, 36 k-points, bands at 63 k-points): 7 s on 16 vCPUs (AMD EPYC).", "r²SCAN+rVV10 single point with band energies (12 atoms, 36 k-points, bands at 4 k-points): 13 s on 4 vCPUs (AMD EPYC).", "Together these used 7.5 vCPU-minutes."]}}